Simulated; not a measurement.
{"formula": "Mn3CrS6", "space_group": "R-3", "property": "surface energy and work function", "of": {"face": "(1 0 -1 0)", "termination": "Mn3CrS6, with Mn3CrS6 at 1.76 Å beneath it as cut"}, "method": {"name": "r²SCAN on a slab", "program": "dft", "known_error": "In our r²SCAN tests on four faces of Fe and Ni, work functions were 0.25 to 1.0 eV too low, and Fe's mean surface energy matched measurement; other magnets' are untested."}, "notes": ["The slab was started in the crystal's magnetic order, and no other was tried at the face.", "The surface stress is rough: in our test on one face of a metal, it went from 0.8 to 1.9 N/m with the mesh and the thickness.", "The moments are sizes, for each element's outermost atoms, however deep those lie. Each is within a sphere whose radius is about 0.4 of its atom's shortest bond, so a change in that bond at the face changes the value by that alone.", "The cut breaks 11.5 Mn–S (2.40 to 2.47 Å) and 3.8 Cr–S (2.43 Å) bonds per nm², for the two new faces together.", "The slab is bare and stoichiometric. A learned potential (PET-OMat) chose its cut and starting positions, from which r²SCAN relaxed it. A reconstruction may have been missed, and no other thickness was tried.", "The remaining notes are on the crystal's structure and ground state.", "Without a U, r²SCAN can turn an insulating sulfide or selenide with moments into a metal, as r²SCAN did GaV₄S₈ in our tests, though most such metals had no gap in HSE06 either.", "r²SCAN can give a metal moments that are too large, or that the real one lacks, and can choose the wrong order."], "caution": "The crystal's structure or ground state is in some doubt; see the notes after the results.", "values": {"surface_energy_J_per_m2": 0.69, "work_function_eV": 5.31, "tensile_surface_stress_averaged_over_directions_N_per_m": 0.2, "outer_atoms_move_out_from_slab_middle_A": {"S": {"least": -0.17, "greatest": 0.25}, "Mn": {"least": -0.43, "greatest": -0.25}, "Cr": -0.49}, "moment_within_spheres_of_topmost_atoms_μB": {"Mn": {"least": 3.56, "greatest": 3.9}, "Cr": 2.76}, "their_moment_within_spheres_in_the_crystal_μB": {"Mn": {"least": 3.65, "greatest": 4.01}, "Cr": 3.04}}, "structure": {"cell": {"a": 6.081, "c": 17.095}, "sites": [["Mn", "3a", 0, 0, 0], ["Mn", "6c", 0, 0, 0.323], ["Cr", "3b", 0, 0, 0.5], ["S", "18f", 0.0031, 0.3176, 0.5873]], "relaxed_in": "r²SCAN", "starting_structure": "a calculated one from the Alexandria database", "slab": {"atoms": 60, "thickness_A": 10.5, "surface_cell": {"a": 6.08, "b": 17.09, "gamma": 90.0}}}, "ground_state": {"method": "r²SCAN", "program": "dft", "energy_above_hull_meV_per_atom": 72, "magnetic_order": "ferromagnetic"}, "notes_on_the_results": {"notes": ["The remaining notes are on the crystal's structure and ground state.", "The Mn ions lie on a symmetry axis and, by a rough count from the net moment, may have their d level partly filled, and no run started from a Jahn–Teller distortion that alternates from ion to ion. So r²SCAN could have missed a gap that needs such a distortion, or an order of the orbitals or charges."]}, "run_times": {"this_property": ["The learned potential PET-OMat, first guess at the structure, which DFT may not use (10 atoms): 11 s on 4 vCPUs (AMD EPYC).", "The learned potential PET-OMat, screening and relaxations of candidate slabs, 3 runs (at most 96 atoms): from 36 s (1 face) to 3.9 min (14 faces) on 16 vCPUs, summing to 6.0 min.", "r²SCAN relaxation in a fixed cell, 5 runs (spin-polarised, cell with vacuum): from 29 s (20 atoms, 36 k-points, 6 steps) to 3.0 min (60 atoms, 18 k-points, 6 steps) on 16 vCPUs (AMD EPYC), summing to 9.9 min.", "r²SCAN single point, 9 runs (spin-polarised): from 21 s (20 atoms, 81 k-points, cell with vacuum) to 3.5 min (60 atoms, 36 k-points, cell with vacuum) on 16 vCPUs (AMD EPYC), summing to 16 min.", "Together these used 8.4 vCPU-hours.", "These runs were for 5 cuts of its faces together."]}}